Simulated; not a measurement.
{"formula": "BaPtO3", "space_group": "P6_3mc", "property": "second-order optical susceptibility", "method": {"name": "r²SCAN perturbation theory to third order, for the electrons at low frequency with the ions held", "program": "The DFT code, with our own scripts for the figures over directions", "known_error": "In our tests on 17 crystals with gaps over 1.5 eV in r²SCAN, a main entry was typically 15% from the one measured with infrared light and at worst 3 times it, in NaNO₂, and small entries were far rougher."}, "notes": ["The response has local fields but no excitons, and keeps r²SCAN's own gap, which is about 2.4 eV on its k-mesh, though a mesh can miss the band edges.", "d is half of χ⁽²⁾, in Voigt's notation with x along a and z along c. Symmetry, and Kleinman's at low frequency, gives the entries that aren't listed, and all change sign in the inverted crystal.", "A powder's d is Kurtz and Perry's root mean square over orientations, which ignores phase matching. The largest d is a size, without its sign.", "The values leave out spin–orbit coupling.", "The remaining notes are on the crystal's structure and ground state.", "In our tests on compounds of Rh, Ir, Pd, Pt or Au with oxygen or a halogen, the gap in r²SCAN was typically 30 to 50% narrower than HSE06's, which may itself be too wide.", "With spin–orbit coupling a gap in r²SCAN is usually too narrow, so it needn't be nearer the real one than the gap without."], "caution": "The crystal's structure or ground state is in some doubt; see the notes after the results.", "values": {"powder_d_pm_per_V": 2.4, "largest_d_with_pump_and_harmonic_polarised_alike_pm_per_V": 3.53, "light_polarised_for_that_d": "along c", "d_pm_per_V": {"d33": -3.53, "d31": -1.5}, "refractive_indices_for_light_polarised": {"across c": 1.966, "along c": 2.519}, "miller_ratio_pm_per_V": 0.048}, "structure": {"cell": {"a": 5.703, "c": 5.557}, "sites": [["Ba", "2b", "1/3", "2/3", 0], ["Pt", "2a", 0, 0, 0.1271], ["O", "6c", 0.1502, 0.8498, 0.3757]], "relaxed_in": "r²SCAN", "starting_structure": "a calculated one from the Alexandria database"}, "ground_state": {"method": "r²SCAN", "program": "dft", "energy_above_hull_meV_per_atom": 23, "magnetic_order": "none"}, "notes_on_the_results": {"notes": ["Miller's ratio is the powder's d over the cube of the mean linear susceptibility. The run bounds its own numerical error at 0.03 pm/V in an entry of d.", "The remaining notes are on the crystal's structure and ground state.", "The crystal lies 23 meV per atom above another structure of this formula, one built by analogy with a form of BaMnO₃, in space group P6_3cm."]}, "run_times": {"this_property": ["r²SCAN DFPT Raman tensors and χ⁽²⁾ with their ground state (10 atoms, 4×4×4 k-mesh, further k-points of its own for the field's response): 27 s on 16 vCPUs (AMD EPYC)."]}}